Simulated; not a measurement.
{"formula": "Ti6TaZn5", "space_group": "Immm", "property": "magnetic moments under pressure", "method": {"name": "r²SCAN, from cells of slightly less and more volume with the shape and atoms relaxed, at 0 K", "program": "dft", "known_error": "In our tests of r²SCAN on three strongly magnetic metals, the net moment's fall with pressure was within 12% of the measured one in two of them, but three times too small in YFe₂, and in 29 crystals whose d ln m/d ln V was 1 or more, another meta-GGA found no magnetic order in half, and typically differed by a factor of two in the rest."}, "notes": ["The values leave out spin–orbit coupling."], "caution": "The crystal's structure or ground state is in some doubt; see the notes after the results.", "structure": {"cell": {"a": 4.491, "b": 6.244, "c": 13.455}, "sites": [["Ti", "4g", 0, 0.2527, 0], ["Ti", "8l", 0, 0.2503, 0.3327], ["Ta", "2b", 0, 0.5, 0.5], ["Zn", "2c", 0.5, 0.5, 0], ["Zn", "4i", 0, 0, 0.1614], ["Zn", "4j", 0.5, 0, 0.3332]], "relaxed_in": "r²SCAN", "starting_structure": "a calculated one from the Alexandria database"}, "values": {"log_moment_slope_with_log_volume": 3.36, "hydrostatic_bulk_modulus_GPa": 123}, "ground_state": {"method": "r²SCAN", "program": "dft", "energy_above_hull_meV_per_atom": 49, "magnetic_order": "antiferromagnetic"}, "notes_on_the_results": {"notes": ["With 2% less and more volume (steps of 0.02 in ln V), and the shape and atoms relaxed, in the same magnetic order, the pressure changes by +2.57 and −2.36 GPa, which is a bulk modulus of 123 GPa. Each 1% of volume changes a by 0.33%, b by 0.33% and c by 0.34%.", "The integral of the spin density's size, which is 0.23 μB per atom, changes by −6.69% when squeezed and by +6.74% when stretched, so d ln m/d ln V is 3.36.", "The remaining notes are on the crystal's structure and ground state.", "DFT often gives a metal weak moments that the real one lacks, so this one's may not be real.", "In its magnetic order, a distortion strains the crystal by up to 0.9% and shifts atoms by up to 0.05 Å, which is averaged out in the structure that is given."]}, "run_times": {"this_property": ["r²SCAN relaxation in a fixed cell, 9 runs (24 atoms, 240 k-points, spin-polarised): from 1.7 min (1 step) to 7.3 min (3 steps) on 16 vCPUs (Intel Xeon), summing to 47 min."]}}